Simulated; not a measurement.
{"material": "amorphous Mg₀.₆P₀.₄O₁.₆ on GaN", "family": "amorphous insulators on GaN and silicon carbide", "design": {"channel": "GaN", "host": "Mg", "guest": "P", "share": 0.4, "nitrogen": 0}, "what": "one cell of amorphous Mg₀.₆P₀.₄O₁.₆", "formula": "Mg27O72P18", "method": "Quenched from the melt with the learned potential PET-MAD, which also gave the vibrations, and relaxed with its cell in r²SCAN (our DFT code). The gap with vibrations is from one snapshot, so its difference from the gap at rest is noisy. A gap is at Γ. It passes over one filled level for every 20 anions, and up to as many empty ones that are spread over fewer than ten atoms. The optical permittivity is from r²SCAN in VASP.", "check_against_measurements": {"summary": "Barriers for holes were compared with 18 photoemission values from three groups, mostly of simple oxides on GaN. A change of insulator within one group's values was 0.63 eV off, against 1.03 eV for predicting no change, but among the metal oxides alone it was hardly better than predicting no change. Barriers for electrons failed the same check (1.6 eV off, no better than no change), and oxynitrides, the interface's own dipole and the other properties are unchecked.", "properties": {"barrier for holes": {"bar": "missed, with an error in a change of 0.63 eV, where 0.5 was allowed and predicting no change gives 1.03", "least_change_taken_as_resolved": "0.65 eV"}}, "failed": {"barrier for electrons": "an error in a change of 1.63 eV, against a bar of 0.50 and 1.60 for predicting no change"}}, "known_limit": "Against 12 measured cases on GaN and SiC, ten of this method's conduction edges were within about 0.8 eV, as often high as low. MgO's was about 3 eV too low, and that of an oxide of Al and Ti 1.5 eV too high. So a change in the barrier for electrons between insulators was no better than predicting none.", "caveats": ["By our own rule, a cell is partly crystallised if its cations' strongest Bragg peak is over half a perfect crystal's. Glassy ones have 0.15 to 0.4 of it, and some lie between.", "The hybrid's gaps of these glasses can miss those of real films by about 2 eV either way. Silica's is 9.9 eV against a measured 8.9 (Afanas'ev and Stesmans, 2000), and MgO's barriers on GaN are 2.3 eV for holes and 0.1 for electrons, against a measured 1.2 and 2.8 (Supardan and colleagues, 2019)."], "quench_ps": 14.7, "partly_crystallised": false, "density_g_cm3": 2.512, "optical_permittivity_zz": 2.25, "gap_ev": {"r2scan": 4.926, "hse06": 6.028, "dielectric_dependent_pbe0": 8.756, "dielectric_dependent_pbe0_with_vibrations": 8.315}, "cations": {"Mg": {"anions_around": 5.0, "median_bond_angstrom": 2.048}, "P": {"anions_around": 4.0, "median_bond_angstrom": 1.536}}, "largest_force_left_ev_angstrom": 0.031, "structure_from_learned_potential": {"lattice_angstrom": [[11.777, 0.0, 0.0], [0.0, 11.777, 0.0], [0.0, 0.0, 11.777]], "sites_fractional": [["Mg", 0.6552, 0.6945, 0.1155], ["O", 0.7241, 0.0414, 0.6341], ["Mg", 0.8188, 0.7771, 0.5994], ["O", 0.8248, 0.0995, 0.9625], ["O", 0.0269, 0.366, 0.0164], ["O", 0.6623, 0.8349, 0.6409], ["O", 0.4972, 0.7377, 0.0854], ["Mg", 0.0188, 0.4609, 0.8803], ["O", 0.6636, 0.334, 0.503], ["Mg", 0.7644, 0.4068, 0.3438], ["O", 0.5262, 0.3088, 0.6623], ["O", 0.05, 0.2327, 0.6183], ["O", 0.2027, 0.0767, 0.2486], ["O", 0.7742, 0.924, 0.7927], ["P", 0.2738, 0.1024, 0.8299], ["O", 0.6756, 0.1961, 0.8418], ["O", 0.0577, 0.5914, 0.9835], ["O", 0.6815, 0.4681, 0.8115], ["O", 0.0809, 0.6305, 0.74], ["O", 0.5644, 0.5029, 0.607], ["O", 0.1113, 0.9994, 0.5416], ["O", 0.8208, 0.3069, 0.9412], ["O", 0.104, 0.4526, 0.1929], ["O", 0.6162, 0.5359, 0.0844], ["O", 0.878, 0.5556, 0.839], ["Mg", 0.8605, 0.5334, 0.5257], ["P", 0.5856, 0.4251, 0.1504], ["O", 0.2173, 0.9814, 0.8217], ["Mg", 0.9579, 0.531, 0.1141], ["Mg", 0.8125, 0.9393, 0.9498], ["P", 0.0739, 0.6654, 0.6153], ["O", 0.4573, 0.4169, 0.1208], ["P", 0.1437, 0.281, 0.6887], ["O", 0.5642, 0.9788, 0.7656], ["O", 0.6501, 0.3258, 0.0911], ["O", 0.4554, 0.7319, 0.7211], ["Mg", 0.1936, 0.6877, 0.9874], ["P", 0.785, 0.5209, 0.7536], ["O", 0.3578, 0.5398, 0.7239], ["O", 0.7838, 0.7784, 0.434], ["O", 0.8751, 0.4213, 0.2074], ["Mg", 0.5032, 0.4417, 0.7717], ["Mg", 0.4244, 0.906, 0.7105], ["O", 0.2447, 0.3225, 0.6166], ["P", 0.6906, 0.6927, 0.394], ["O", 0.3175, 0.1037, 0.4733], ["O", 0.6143, 0.4265, 0.274], ["O", 0.3877, 0.7727, 0.2681], ["P", 0.8606, 0.7752, 0.0868], ["O", 0.4537, 0.3767, 0.4732], ["Mg", 0.8993, 0.3002, 0.5793], ["O", 0.9111, 0.8038, 0.9687], ["O", 0.0294, 0.8442, 0.4182], ["Mg", 0.2158, 0.4931, 0.6656], ["Mg", 0.8961, 0.0299, 0.7082], ["Mg", 0.4727, 0.8265, 0.3921], ["P", 0.1319, 0.3744, 0.0923], ["Mg", 0.3345, 0.2711, 0.478], ["Mg", 0.1503, 0.0973, 0.4133], ["O", 0.1107, 0.3876, 0.7572], ["O", 0.7502, 0.6286, 0.6827], ["P", 0.3948, 0.6426, 0.7986], ["Mg", 0.6484, 0.3458, 0.9263], ["Mg", 0.2574, 0.018, 0.0928], ["O", 0.3446, 0.2027, 0.16], ["O", 0.1158, 0.7946, 0.6067], ["O", 0.4836, 0.3185, 0.8875], ["O", 0.932, 0.9027, 0.6011], ["O", 0.1361, 0.25, 0.1521], ["O", 0.581, 0.7149, 0.4653], ["O", 0.1495, 0.5873, 0.548], ["O", 0.841, 0.4384, 0.6672], ["O", 0.4707, 0.9911, 0.3635], ["O", 0.2406, 0.3922, 0.0278], ["O", 0.7452, 0.8403, 0.0777], ["O", 0.5163, 0.1114, 0.5355], ["O", 0.3086, 0.6609, 0.1025], ["Mg", 0.9891, 0.6934, 0.8741], ["O", 0.8105, 0.222, 0.2814], ["P", 0.3809, 0.7672, 0.1401], ["P", 0.5527, 0.383, 0.555], ["P", 0.8031, 0.1938, 0.8759], ["O", 0.3281, 0.8729, 0.0862], ["O", 0.1156, 0.9941, 0.01], ["P", 0.102, 0.939, 0.8963], ["P", 0.8802, 0.1482, 0.3642], ["O", 0.299, 0.1349, 0.9508], ["O", 0.833, 0.6484, 0.0971], ["O", 0.9502, 0.6653, 0.574], ["O", 0.6604, 0.7177, 0.2737], ["O", 0.9347, 0.8151, 0.1833], ["O", 0.0028, 0.9781, 0.8267], ["O", 0.0066, 0.1885, 0.3614], ["O", 0.4104, 0.9208, 0.5473], ["O", 0.2999, 0.6984, 0.8606], ["Mg", 0.5879, 0.6702, 0.6275], ["Mg", 0.4483, 0.5733, 0.0446], ["O", 0.2316, 0.2648, 0.3426], ["O", 0.4817, 0.5843, 0.878], ["P", 0.6756, 0.9458, 0.7083], ["O", 0.739, 0.5741, 0.42], ["Mg", 0.8163, 0.2946, 0.1194], ["O", 0.8746, 0.1859, 0.767], ["Mg", 0.3827, 0.299, 0.0216], ["Mg", 0.8917, 0.8647, 0.332], ["P", 0.0458, 0.8905, 0.5353], ["Mg", 0.5204, 0.1866, 0.7783], ["O", 0.3761, 0.0924, 0.7535], ["O", 0.1836, 0.1886, 0.7793], ["O", 0.8684, 0.0235, 0.3395], ["O", 0.1168, 0.8114, 0.8967], ["Mg", 0.9982, 0.3646, 0.3106], ["P", 0.4296, 0.0336, 0.4781], ["O", 0.8351, 0.1719, 0.4874], ["P", 0.2376, 0.2013, 0.2295], ["Mg", 0.6718, 0.1618, 0.5278], ["O", 0.9107, 0.4028, 0.4462]]}, "structure_after_r2scan": {"lattice_angstrom": [[11.639, 0.076, 0.445], [0.076, 11.592, 0.161], [0.445, 0.161, 11.608]], "sites_fractional": [["Mg", 0.6346, 0.6316, 0.1478], ["O", 0.6512, 0.0734, 0.6689], ["Mg", 0.8111, 0.7806, 0.5868], ["O", 0.8431, 0.1331, 0.9862], ["O", 0.0654, 0.3356, 0.995], ["O", 0.675, 0.8527, 0.6694], ["O", 0.4733, 0.6708, 0.1167], ["Mg", 0.9896, 0.4341, 0.8806], ["O", 0.6665, 0.3607, 0.4786], ["Mg", 0.7599, 0.4114, 0.3284], ["O", 0.5396, 0.3044, 0.6446], ["O", 0.0714, 0.2431, 0.5803], ["O", 0.1901, 0.0773, 0.2743], ["O", 0.7833, 0.9717, 0.8033], ["P", 0.2762, 0.1157, 0.8211], ["O", 0.7004, 0.2103, 0.8503], ["O", 0.0362, 0.5713, 0.9628], ["O", 0.6791, 0.4693, 0.7911], ["O", 0.0848, 0.6417, 0.7102], ["O", 0.5554, 0.5138, 0.608], ["O", 0.0792, 0.0147, 0.564], ["O", 0.8441, 0.3352, 0.9225], ["O", 0.0963, 0.4612, 0.1695], ["O", 0.6318, 0.497, 0.0376], ["O", 0.8717, 0.5628, 0.8158], ["Mg", 0.8592, 0.5429, 0.501], ["P", 0.5882, 0.4095, 0.1345], ["O", 0.2311, 0.9841, 0.8321], ["Mg", 0.949, 0.5445, 0.1144], ["Mg", 0.8537, 0.9645, 0.9601], ["P", 0.0808, 0.6678, 0.5809], ["O", 0.458, 0.3969, 0.126], ["P", 0.1507, 0.2838, 0.6688], ["O", 0.5619, 0.9555, 0.8278], ["O", 0.6498, 0.295, 0.1007], ["O", 0.4369, 0.7358, 0.7463], ["Mg", 0.1517, 0.6775, 0.0222], ["P", 0.7862, 0.5238, 0.7326], ["O", 0.3456, 0.5408, 0.7326], ["O", 0.7843, 0.7911, 0.4161], ["O", 0.8725, 0.4107, 0.1822], ["Mg", 0.5017, 0.436, 0.7685], ["Mg", 0.4283, 0.9147, 0.7383], ["O", 0.2626, 0.3305, 0.61], ["P", 0.6858, 0.7087, 0.3906], ["O", 0.2979, 0.0968, 0.4969], ["O", 0.6197, 0.4623, 0.2462], ["O", 0.3653, 0.7283, 0.3042], ["P", 0.8847, 0.7643, 0.0856], ["O", 0.4538, 0.3977, 0.4681], ["Mg", 0.9113, 0.3084, 0.5567], ["O", 0.8861, 0.7918, 0.9541], ["O", 0.0171, 0.8862, 0.4046], ["Mg", 0.2151, 0.5019, 0.6558], ["Mg", 0.9408, 0.0297, 0.7156], ["Mg", 0.476, 0.811, 0.3778], ["P", 0.1451, 0.3749, 0.0804], ["Mg", 0.3635, 0.2611, 0.4735], ["Mg", 0.1374, 0.1271, 0.4435], ["O", 0.0983, 0.3823, 0.7407], ["O", 0.7494, 0.6301, 0.6552], ["P", 0.3805, 0.6318, 0.8185], ["Mg", 0.6565, 0.3634, 0.9258], ["Mg", 0.2622, 0.9892, 0.1405], ["O", 0.3454, 0.1668, 0.1509], ["O", 0.1235, 0.7996, 0.5631], ["O", 0.4978, 0.3106, 0.8849], ["O", 0.9279, 0.887, 0.6176], ["O", 0.1492, 0.2597, 0.1663], ["O", 0.5856, 0.7297, 0.484], ["O", 0.1632, 0.5858, 0.5191], ["O", 0.8493, 0.4409, 0.6467], ["O", 0.4307, 0.971, 0.3639], ["O", 0.266, 0.4048, 0.0308], ["O", 0.8489, 0.8813, 0.1393], ["O", 0.5003, 0.1352, 0.4783], ["O", 0.2669, 0.6467, 0.137], ["Mg", 0.9885, 0.6857, 0.8521], ["O", 0.7952, 0.232, 0.2926], ["P", 0.3615, 0.728, 0.1744], ["P", 0.5531, 0.4004, 0.5434], ["P", 0.8265, 0.2116, 0.877], ["O", 0.3444, 0.8498, 0.1235], ["O", 0.1379, 0.9738, 0.0352], ["P", 0.1185, 0.9356, 0.916], ["P", 0.8622, 0.1549, 0.3742], ["O", 0.2801, 0.1702, 0.9343], ["O", 0.8036, 0.663, 0.1169], ["O", 0.9584, 0.6689, 0.5409], ["O", 0.6306, 0.7418, 0.2793], ["O", 0.0007, 0.7244, 0.1298], ["O", 0.0128, 0.9904, 0.8649], ["O", 0.9915, 0.1901, 0.3623], ["O", 0.4313, 0.9393, 0.5735], ["O", 0.2862, 0.6645, 0.9061], ["Mg", 0.5794, 0.6813, 0.6465], ["Mg", 0.3868, 0.5397, 0.0467], ["O", 0.2571, 0.2643, 0.3425], ["O", 0.4735, 0.5661, 0.8823], ["P", 0.6691, 0.9622, 0.7431], ["O", 0.7385, 0.5875, 0.3956], ["Mg", 0.8177, 0.272, 0.1142], ["O", 0.9066, 0.1871, 0.7699], ["Mg", 0.39, 0.2786, 0.0161], ["Mg", 0.8877, 0.8851, 0.3058], ["P", 0.0349, 0.8993, 0.5294], ["Mg", 0.5482, 0.1832, 0.7809], ["O", 0.3903, 0.1015, 0.7523], ["O", 0.1789, 0.1736, 0.748], ["O", 0.8396, 0.0318, 0.3499], ["O", 0.1171, 0.8071, 0.9015], ["Mg", 0.9958, 0.3587, 0.2848], ["P", 0.4153, 0.0319, 0.4786], ["O", 0.8197, 0.178, 0.5031], ["P", 0.2442, 0.1937, 0.2366], ["Mg", 0.6469, 0.1834, 0.5352], ["O", 0.9116, 0.4121, 0.4201]]}, "run_times": ["r²SCAN and HSE06 on the channel's crystal in our DFT code (4 atoms): 11 s on 16 vCPUs (Intel Xeon).", "melt, quench and vibrations of the glass with PET-MAD, 6 runs (117 atoms): 2,552 to 2,746 s each on 4 vCPUs (AMD EPYC).", "r²SCAN relaxation of the glass in our DFT code, 6 runs (117 atoms): 123 to 1,277 s each on 16 vCPUs (AMD EPYC, Intel Xeon).", "levels of the glass in our DFT code, once with HSE06 and twice with dielectric-dependent PBE0, 6 runs (117 atoms): 252 to 378 s each on 16 vCPUs (AMD EPYC, Intel Xeon).", "melt and quench of the insulator on the channel with PET-MAD, 10 runs (307 atoms): 865 to 2,162 s each on 16 vCPUs (AMD EPYC, Intel Xeon).", "r²SCAN relaxation of the stack in our DFT code, 10 runs (397 atoms): 474 to 1,137 s each on 16 vCPUs (Intel Xeon)."]}